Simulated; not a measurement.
{"material": "amorphous SiO₂/largely crystalline HfO₂ with an oxide layer of 75% Ti and 25% V", "family": "dipole layers between amorphous silica and largely crystalline hafnia", "design": {"dopant": "V", "codopant": "Ti", "share": 75}, "added_cations_1e14_per_cm2": {"Ti": 5.44, "V": 1.81}, "method": "Learned potentials made this structure. NEP89 quenched the two films, and PET-MAD relaxed them, and then, with every mass set to 25 u, melted the middle of the stack at 5000 K, held it at 3200 K for 4.5 ps, cooled it to 1400 K in 9 ps and then to 100 K, and relaxed it. r²SCAN at 500 eV (PAW, Γ point, dipole correction) then relaxed it for up to 12 steps, towards 0.12 eV/Å. Atoms tagged 0 stayed where the potentials put them, and those tagged 2 moved as one body. The undoped stacks' and crystalline oxides' values were calculated beforehand in the DFT code, with the same PAW files. A threshold shift is the vacuum step of a blank, which is the same stack with a layer of HfO₂, less this stack's.", "check_against_measurements": "This method missed its check: for six elements, differences between mean shifts were 0.32 V off, where 0.25 was allowed and predicting no change gives 0.44. That supports a large change's direction, and not its size. The other quantities are unchecked. Measured with Ti alone, in other stacks: about +0.25 V for 1 nm of its oxide (Maeng et al., Applied Physics Letters 96, 082905, 2010). No measured shift was compared for V.", "limits": "There is no silicon channel, gate metal or fixed charge, and the layer was put at the interface by hand. The potentials have no explicit long-range electrostatics. PET-MAD's energies favour large dipoles more than r²SCAN's do, so it probably exaggerates differences between layers. The slab's free faces can set its gap. The melt's height is fixed by an assumed volume for each oxide, which the added thickness mostly repeats.", "note": "This is one small glass. Its step scatters from glass to glass by 0.6 to 1.2 V, depending on the layer, so only the mean of many is a prediction. A state's shares are as the DFT code divides it among the atoms, and another division would give other shares.", "zero_of_the_shifts": "The blank only adds HfO₂ to HfO₂, which should shift nothing, yet its vacuum step lies 0.26 ± 0.05 V from that of the stack with no layer, for an unknown cause. So the zero of these shifts is unsure by about that much, and those from the blank were mostly more negative than the measured ones. This layer's mean shift is negative from the blank and positive from the stack with no layer, so the calculation doesn't show which way it moves a threshold.", "threshold_shift_of_all_cells_V": {"mean": -0.18, "standard_error": 0.066, "cells": 126, "mean_from_the_stack_with_no_layer": 0.095}, "r2SCAN": {"vacuum_step_hafnia_less_silica_eV": -1.452, "slab_gap_eV": 2.574, "highest_filled_state_shares": {"Si": 0.0, "O": 0.94, "Hf": 0.05, "Ti": 0.01, "V": 0.0}, "lowest_empty_state_shares": {"Si": 0.01, "O": 0.27, "Hf": 0.0, "Ti": 0.08, "V": 0.64}, "threshold_shift_V": -0.088, "largest_force_left_eV_per_angstrom": 0.119, "dopants": {"Ti": {"effective_coordination_number": 4.07, "oxygen_bond_angstrom": 1.849, "share_of_its_oxygens_on_Si": 0.13, "share_of_its_oxygens_on_Hf": 0.74}, "V": {"effective_coordination_number": 3.89, "oxygen_bond_angstrom": 1.708, "share_of_its_oxygens_on_Si": 0.38, "share_of_its_oxygens_on_Hf": 0.38}}, "Si_O_Si_bridges": 44, "oxygens_on_one_Si": 8, "O_O_bonds": 0}, "structure_from_the_learned_potentials": {"cell_angstrom": [10.5, 10.5, 30.0], "elements": "Si O Si O O O O Si Si Si O Si Si O O O O O Si O O O Si Si O O Si O O Si Si O Si O O O O O Si O O Si O O O O O Si Si O O O O Si Si O O O O O O Si Si O O O O Si O Si O O O Hf Hf O Hf Hf O Hf Hf O O O O O O O O O Hf Hf Hf O O O O O O O Hf Hf Hf Hf O O O O Hf O O O Hf O O Hf O O O O O Hf O O O O O Hf O O O O Hf O Hf Hf Hf Hf O O O O O Hf O Ti O O O Ti O O O V O V O Ti O O Ti O Ti Ti O O O O O", "tags": "1111100100001101100111010101011000010011100001010010110000011100101110112221112112112111112221111212111212121111121222121121221211121111121112211111111111111111111111111", "positions_angstrom": [[6.305, 7.003, 9.797], [0.477, 9.911, 12.525], [1.868, 4.414, 10.829], [3.972, 1.229, 12.299], [7.308, 0.376, 10.198], [4.228, 0.771, 6.277], [3.615, 0.023, 8.632], [10.317, 6.557, 10.434], [8.544, 1.323, 6.393], [1.654, 8.799, 6.897], [7.317, 7.693, 6.374], [6.32, 3.353, 6.429], [7.671, 5.969, 12.053], [6.747, 2.89, 10.547], [10.498, 6.438, 8.818], [6.342, 6.1, 11.144], [8.83, 6.408, 11.036], [3.289, 8.769, 6.728], [4.272, 9.977, 7.246], [6.684, 8.472, 10.258], [8.858, 0.833, 15.296], [7.462, 6.829, 13.398], [1.027, 1.058, 6.108], [5.588, 3.04, 9.407], [3.034, 5.487, 8.294], [4.247, 2.31, 9.954], [7.544, 6.204, 7.017], [0.199, 8.064, 10.83], [8.376, 9.32, 8.257], [4.568, 10.475, 13.148], [6.756, 3.27, 12.117], [3.107, 3.1, 7.403], [0.102, 6.146, 7.238], [7.594, 2.522, 5.844], [7.888, 10.376, 5.977], [7.103, 9.447, 16.966], [9.104, 5.886, 6.71], [1.35, 9.315, 8.439], [3.146, 1.852, 11.065], [8.485, 9.303, 11.945], [0.652, 5.399, 11.24], [2.081, 4.222, 7.938], [1.308, 1.248, 7.714], [0.946, 4.78, 6.931], [2.177, 1.953, 5.33], [2.279, 3.104, 11.696], [8.712, 1.345, 8.037], [7.046, 9.663, 11.27], [7.343, 9.203, 6.977], [6.665, 4.953, 6.436], [10.216, 4.338, 17.708], [1.139, 9.95, 5.85], [5.897, 9.948, 12.353], [4.046, 5.655, 9.491], [8.544, 0.18, 9.161], [5.803, 9.532, 7.369], [6.145, 2.661, 7.907], [0.892, 7.412, 6.589], [7.179, 6.339, 8.596], [7.19, 2.121, 13.194], [1.465, 3.788, 9.371], [10.01, 9.439, 11.351], [2.012, 0.276, 8.825], [4.918, 3.121, 5.592], [3.19, 5.366, 10.82], [10.025, 1.533, 5.748], [2.041, 0.888, 10.329], [6.596, 6.698, 14.787], [5.225, 4.592, 9.274], [3.613, 2.255, 6.103], [4.735, 7.098, 9.395], [5.715, 7.992, 15.094], [2.084, 9.625, 22.821], [9.09, 7.954, 23.951], [0.351, 5.517, 22.343], [10.409, 5.812, 20.298], [9.124, 2.63, 21.742], [0.393, 2.064, 15.752], [9.1, 4.528, 22.849], [5.207, 9.52, 16.282], [5.407, 7.915, 20.215], [7.341, 6.709, 24.079], [2.7, 5.844, 16.464], [7.458, 1.032, 21.472], [5.589, 1.562, 23.526], [5.541, 5.411, 14.613], [7.294, 8.728, 20.479], [2.093, 4.35, 19.19], [2.109, 1.777, 19.82], [5.416, 6.949, 18.372], [3.832, 0.226, 23.358], [7.333, 0.226, 23.37], [5.588, 7.962, 23.945], [3.77, 9.039, 20.672], [3.885, 3.618, 21.353], [7.856, 4.413, 12.429], [5.513, 4.518, 19.163], [3.843, 9.148, 24.661], [4.537, 0.964, 17.451], [9.091, 1.558, 23.541], [8.916, 10.192, 17.069], [1.646, 7.974, 16.755], [3.727, 0.396, 19.507], [3.851, 5.52, 22.342], [3.809, 6.343, 20.381], [2.09, 1.562, 23.523], [0.438, 3.604, 21.442], [2.08, 7.055, 22.145], [6.199, 2.843, 17.998], [3.885, 1.063, 21.517], [5.422, 9.715, 19.085], [0.247, 8.623, 20.528], [2.198, 2.609, 21.742], [5.601, 4.534, 22.838], [9.064, 9.97, 19.16], [0.33, 0.224, 23.368], [5.581, 7.054, 22.139], [3.841, 6.707, 24.082], [3.359, 8.944, 16.696], [0.336, 9.144, 24.67], [7.581, 4.334, 17.729], [7.12, 0.173, 19.628], [7.33, 9.147, 24.67], [2.142, 7.063, 18.541], [2.1, 4.532, 22.84], [0.341, 6.703, 24.088], [7.374, 3.587, 21.32], [7.356, 5.518, 22.341], [0.237, 0.981, 21.515], [4.361, 3.661, 17.232], [1.277, 0.533, 14.827], [5.59, 9.627, 22.809], [3.561, 5.383, 18.421], [7.286, 6.198, 20.387], [0.378, 0.652, 19.449], [9.048, 7.71, 20.133], [5.613, 2.653, 21.73], [2.087, 7.957, 23.95], [6.506, 2.434, 15.901], [7.578, 1.335, 18.084], [10.437, 8.941, 16.953], [9.094, 7.051, 22.143], [9.084, 9.621, 22.824], [2.099, 8.019, 20.269], [9.724, 2.494, 19.724], [6.808, 5.734, 18.663], [7.622, 6.24, 15.933], [2.943, 5.414, 13.608], [8.97, 3.354, 15.204], [1.597, 5.525, 15.069], [9.867, 10.486, 10.094], [8.694, 6.743, 18.311], [10.382, 1.178, 17.5], [7.826, 2.196, 14.886], [5.244, 3.856, 12.387], [4.35, 4.492, 13.765], [1.998, 9.871, 19.058], [0.29, 4.16, 19.379], [1.553, 7.91, 14.687], [2.136, 2.218, 16.736], [1.654, 9.538, 13.85], [4.897, 0.314, 14.722], [9.119, 5.63, 16.88], [3.787, 2.217, 16.275], [3.339, 9.424, 13.164], [0.07, 6.284, 15.972], [1.051, 3.868, 14.985], [5.595, 1.816, 19.76], [3.914, 3.106, 14.578]]}, "structure_after_r2SCAN": {"cell_angstrom": [10.5, 10.5, 30.0], "elements": "Si O Si O O O O Si Si Si O Si Si O O O O O Si O O O Si Si O O Si O O Si Si O Si O O O O O Si O O Si O O O O O Si Si O O O O Si Si O O O O O O Si Si O O O O Si O Si O O O Hf Hf O Hf Hf O Hf Hf O O O O O O O O O Hf Hf Hf O O O O O O O Hf Hf Hf Hf O O O O Hf O O O Hf O O Hf O O O O O Hf O O O O O Hf O O O O Hf O Hf Hf Hf Hf O O O O O Hf O Ti O O O Ti O O O V O V O Ti O O Ti O Ti Ti O O O O O", "tags": "1111100100001101100111010101011000010011100001010010110000011100101110112221112112112111112221111212111212121111121222121121221211121111121112211111111111111111111111111", "positions_angstrom": [[6.312, 6.987, 9.807], [0.488, 9.896, 12.543], [1.884, 4.404, 10.827], [3.944, 1.187, 12.323], [7.304, 0.357, 10.195], [4.228, 0.771, 6.277], [3.615, 0.023, 8.632], [10.344, 6.554, 10.427], [8.544, 1.323, 6.393], [1.654, 8.799, 6.897], [7.317, 7.693, 6.374], [6.32, 3.353, 6.429], [7.719, 5.926, 11.995], [6.824, 2.88, 10.482], [10.498, 6.438, 8.818], [6.361, 6.057, 11.136], [8.84, 6.38, 10.954], [3.289, 8.769, 6.728], [4.272, 9.977, 7.246], [6.7, 8.446, 10.29], [9.048, 0.68, 15.195], [7.572, 6.805, 13.328], [1.027, 1.058, 6.108], [5.605, 3.034, 9.407], [3.034, 5.487, 8.294], [4.284, 2.289, 9.985], [7.544, 6.204, 7.017], [0.208, 8.058, 10.848], [8.376, 9.32, 8.257], [4.56, 10.422, 13.14], [6.878, 3.206, 12.06], [3.107, 3.1, 7.403], [0.102, 6.146, 7.238], [7.594, 2.522, 5.844], [7.888, 10.376, 5.977], [7.261, 9.243, 16.955], [9.104, 5.886, 6.71], [1.35, 9.315, 8.439], [3.157, 1.837, 11.075], [8.499, 9.309, 11.96], [0.678, 5.402, 11.242], [2.081, 4.222, 7.938], [1.308, 1.248, 7.714], [0.946, 4.78, 6.931], [2.177, 1.953, 5.33], [2.292, 3.094, 11.694], [8.712, 1.345, 8.037], [7.061, 9.653, 11.279], [7.343, 9.203, 6.977], [6.665, 4.953, 6.436], [10.358, 3.961, 17.568], [1.139, 9.95, 5.85], [5.919, 9.951, 12.369], [4.053, 5.649, 9.486], [8.544, 0.18, 9.161], [5.803, 9.532, 7.369], [6.145, 2.661, 7.907], [0.892, 7.412, 6.589], [7.179, 6.339, 8.596], [7.364, 2.023, 13.076], [1.474, 3.781, 9.371], [10.02, 9.438, 11.361], [2.012, 0.276, 8.825], [4.918, 3.121, 5.592], [3.207, 5.348, 10.815], [10.025, 1.533, 5.748], [2.047, 0.886, 10.329], [6.779, 6.586, 14.74], [5.225, 4.58, 9.27], [3.613, 2.255, 6.103], [4.745, 7.09, 9.405], [5.892, 7.865, 15.091], [2.241, 9.26, 22.712], [9.247, 7.589, 23.843], [0.507, 5.152, 22.234], [10.573, 5.453, 20.187], [9.279, 2.272, 21.641], [0.528, 1.946, 15.761], [9.256, 4.163, 22.74], [5.342, 9.369, 16.286], [5.544, 7.572, 20.109], [7.497, 6.344, 23.97], [2.944, 5.578, 16.366], [7.603, 0.655, 21.355], [5.745, 1.197, 23.417], [5.739, 5.289, 14.591], [7.426, 8.388, 20.341], [2.244, 4.024, 19.059], [2.264, 1.432, 19.716], [5.578, 6.589, 18.277], [3.988, -0.138, 23.25], [7.489, -0.139, 23.261], [5.744, 7.598, 23.836], [3.92, 8.703, 20.582], [4.035, 3.257, 21.252], [7.944, 4.376, 12.381], [5.694, 4.156, 19.125], [3.999, 8.784, 24.553], [4.725, 0.757, 17.386], [9.247, 1.193, 23.433], [9.061, 10.007, 16.964], [1.786, 7.806, 16.736], [3.866, 0.068, 19.415], [4.007, 5.156, 22.233], [3.962, 6.003, 20.274], [2.246, 1.197, 23.415], [0.596, 3.253, 21.338], [2.236, 6.69, 22.036], [6.322, 2.526, 17.907], [4.032, 0.706, 21.415], [5.531, 9.366, 18.924], [0.386, 8.277, 20.424], [2.346, 2.252, 21.641], [5.758, 4.17, 22.73], [9.212, 9.694, 19.063], [0.486, -0.141, 23.26], [5.738, 6.689, 22.03], [3.997, 6.342, 23.973], [3.545, 8.716, 16.686], [0.493, 8.779, 24.561], [7.68, 4.054, 17.544], [7.249, -0.168, 19.481], [7.486, 8.782, 24.561], [2.295, 6.745, 18.443], [2.256, 4.167, 22.731], [0.498, 6.338, 23.98], [7.529, 3.224, 21.222], [7.512, 5.154, 22.232], [0.401, 0.632, 21.413], [4.538, 3.39, 17.127], [1.444, 0.422, 14.828], [5.746, 9.262, 22.701], [3.713, 5.068, 18.307], [7.478, 5.845, 20.296], [0.519, 0.299, 19.355], [9.188, 7.361, 20.037], [5.768, 2.292, 21.63], [2.243, 7.592, 23.841], [6.701, 2.163, 15.789], [7.75, 1.083, 18.005], [10.573, 8.746, 16.9], [9.25, 6.686, 22.035], [9.241, 9.256, 22.715], [2.246, 7.677, 20.18], [9.878, 2.161, 19.634], [6.956, 5.375, 18.582], [7.898, 6.096, 15.787], [3.115, 5.332, 13.559], [9.128, 3.217, 15.141], [1.784, 5.34, 15.023], [9.868, 10.481, 10.098], [8.871, 6.394, 18.224], [10.561, 0.932, 17.443], [8.015, 2.033, 14.765], [5.359, 3.753, 12.372], [4.507, 4.403, 13.759], [2.138, 9.516, 18.947], [0.44, 3.806, 19.256], [1.669, 7.819, 14.681], [2.292, 2.06, 16.7], [1.709, 9.437, 13.821], [4.856, 0.221, 14.738], [9.293, 5.347, 16.765], [3.912, 1.958, 16.156], [3.377, 9.326, 13.092], [0.315, 6.086, 16.027], [1.227, 3.697, 14.901], [5.742, 1.458, 19.668], [4.053, 3.017, 14.559]]}, "run_times": ["melt and quench of 2 cells with the learned potential PET-MAD, 64 runs (169 atoms): 1,965 to 6,290 s each on 4 vCPUs (AMD EPYC, Intel Xeon).", "r²SCAN relaxation, 128 runs (169 atoms): 113 to 1,026 s each on 16 vCPUs (AMD EPYC, Intel Xeon).", "HSE06 single point, 4 runs (169 atoms): 698 to 1,092 s each on 16 vCPUs (AMD EPYC, Intel Xeon)."]}